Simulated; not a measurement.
{"formula": "GaAl4Sb5", "space_group": "Imm2", "property": "surface energy and band edges", "of": {"face": "(1 1 0)", "termination": "half a plane of Ga, with Sb at 0.42 Å beneath it as cut"}, "method": {"name": "r²SCAN+rVV10 on a slab, with HSE06 for the band edges that are marked so", "program": "dft", "known_error": "In our tests on ten faces, ionisation energies were on average 0.4 eV off in HSE06 and 0.8 in r²SCAN, and up to 1.1 and 1.7 too low (MgO), and seven faces' affinities 0.3 and 0.4 eV off on average, and up to 0.9 and 1.2; the surface energy is untested."}, "notes": ["The band edges are the crystal's own, and leave out the face's states in the gap.", "The cut leaves half of one plane on each side, and a face that ends in a whole plane can have very different values.", "The cut breaks 5.9 Al–Sb (2.66 Å) and 2.9 Ga–Sb (2.65 Å) bonds per nm², for the two new faces together.", "The slab is bare and stoichiometric. A learned potential (PET-OMat) chose its cut and starting positions, from which r²SCAN+rVV10 relaxed it, with its middle held. A reconstruction may have been missed.", "The remaining notes are on the crystal's structure and ground state.", "The gap in r²SCAN+rVV10 is typically 20 to 30% too narrow, by our tests.", "With spin–orbit coupling a gap in r²SCAN+rVV10 is usually too narrow, so it needn't be nearer the real one than the gap without."], "caution": "Some of these results are doubtful; see the notes after them.", "values": {"surface_energy_J_per_m2": 0.88, "ionisation_energy_eV": 4.89, "electron_affinity_eV": 3.61, "ionisation_energy_hse06_eV": 5.01, "electron_affinity_hse06_eV": 3.41, "gap_at_face_eV": 0.68, "empty_surface_states_below_conduction_bottom_eV": 0.59, "tensile_surface_stress_averaged_over_directions_N_per_m": 1.5, "outer_atoms_move_out_from_slab_middle_A": {"Ga": -0.96}}, "structure": {"cell": {"a": 4.35, "b": 21.729, "c": 6.142}, "sites": [["Ga", "2a", 0, 0, 0], ["Al", "4d", 0, 0.1996, 0.0005], ["Al", "4d", 0, 0.4004, 0.0001], ["Sb", "2b", 0, 0.5, 0.7476], ["Sb", "4d", 0, 0.0994, 0.7503], ["Sb", "4d", 0, 0.2999, 0.7506]], "relaxed_in": "r²SCAN+rVV10", "starting_structure": "a calculated one from the Materials Project", "slab": {"atoms": 100, "thickness_A": 21.3, "surface_cell": {"a": 6.14, "b": 22.16, "gamma": 90.0}}}, "ground_state": {"method": "r²SCAN+rVV10", "program": "dft", "energy_above_hull_meV_per_atom": 1, "magnetic_order": "none"}, "notes_on_the_results": {"notes": ["Relaxing forms new Ga–Al bonds of 2.72 Å.", "It moves Ga atoms by up to 1.6 Å, so the values are of a face that has rearranged, and may no longer end as it was cut.", "The values leave out spin–orbit coupling, which takes the crystal's gap from 1.28 to 1.06 eV, and can move both band edges.", "Another cut of this face gives 0.92 J/m², as the mean of its two sides."]}, "run_times": {"this_property": ["The learned potential PET-OMat, first guess at the structure, which DFT may not use (10 atoms): 8 s on 4 vCPUs (Intel Xeon).", "The learned potential PET-OMat, screening and relaxations of candidate slabs, 3 runs (at most 128 atoms): from 67 s (1 face) to 3.6 min (14 faces) on 16 vCPUs, summing to 6.5 min.", "r²SCAN+rVV10 single point (20 atoms, 20 k-points, cell with vacuum): 13 s on 16 vCPUs (AMD EPYC).", "r²SCAN+rVV10 single point, 6 runs: from 10 s (10 atoms, 60 k-points) to 61 s (20 atoms, 35 k-points, cell with vacuum) on 4 vCPUs, summing to 2.5 min.", "r²SCAN+rVV10 relaxation in a fixed cell, 3 runs (cell with vacuum, 4 steps): from 22 s (10 atoms, 12 k-points) to 67 s (20 atoms, 24 k-points) on 4 vCPUs (Intel Xeon 6975P-C), summing to 1.9 min.", "r²SCAN+rVV10 single point with band energies, 2 runs: 14 s (10 atoms, 64 k-points, bands at 1 k-point) and 82 s (20 atoms, 35 k-points, bands at 26 k-points, cell with vacuum) on 4 vCPUs (Intel Xeon 6975P-C).", "r²SCAN+rVV10 single point with band energies, 3 runs (cell with vacuum): from 33 s (20 atoms, 35 k-points, bands at 26 k-points) to 17 min (80 atoms, 35 k-points, bands at 17 k-points) on 16 vCPUs (Intel Xeon), summing to 24 min.", "HSE06 single point with band energies (10 atoms, 64 k-points, bands at 5 k-points): 39 s on 16 vCPUs (AMD EPYC).", "r²SCAN+rVV10 single point, 4 runs (10 atoms): from 12 s (12 k-points, cell with vacuum) to 64 s (120 k-points) on 4 vCPUs (Intel Xeon), summing to 1.9 min.", "r²SCAN+rVV10 single point, 25 runs: from 15 s (20 atoms, 30 k-points) to 8.6 min (80 atoms, 35 k-points, cell with vacuum) on 16 vCPUs (Intel Xeon), summing to 74 min.", "HSE06 single point, 6 runs (cell with vacuum): from 14 s (10 atoms, 12 k-points) to 22 min (60 atoms, 6 k-points) on 16 vCPUs (Intel Xeon), summing to 39 min.", "r²SCAN+rVV10 relaxation in a fixed cell, 12 runs (cell with vacuum): from 24 s (20 atoms, 24 k-points, 5 steps) to 38 min (80 atoms, 20 k-points, 20 steps) on 16 vCPUs (Intel Xeon), summing to 85 min.", "r²SCAN+rVV10 single point with band energies (10 atoms, 25 k-points, bands at 1 k-point): 6 s on 4 vCPUs (Intel Xeon 6975P-C).", "Together these used 62 vCPU-hours.", "These runs were for 7 cuts of its faces together."]}}